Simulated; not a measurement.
{"formula": "CaAgIn2Br5", "space_group": "Cmc2_1", "property": "relaxed structure and formation energy", "method": {"name": "r²SCAN+rVV10", "program": "dft"}, "notes": ["The hull is built from a list of measured and predicted phases of these elements, in the same method. Most of those were relaxed by a learned potential and then loosely by DFT, which in a few left the potential's cell as it was.", "In our tests the cohesive energies of 22 transition metals missed by 0.4 eV per atom on average, and a compound carries its elements' errors in proportion.", "A label such as In1 counts that element's sites, in the structure's order.", "Our list of phases has no other structure of this formula, so none was compared.", "r²SCAN+rVV10 puts Cu's and Ag's filled d levels too high, so such a compound's gap is typically 1 to 2 eV too narrow, and can close."], "structure": {"cell": {"a": 4.304, "b": 18.565, "c": 13.802}, "sites": [["Ag", "4a", 0, 0.0413, 0], ["Ca", "4a", 0, 0.2951, 0.4165], ["In", "4a", 0, 0.3733, 0.1153], ["In", "4a", 0, 0.3934, 0.7558], ["Br", "4a", 0, 0.0093, 0.6749], ["Br", "4a", 0, 0.1398, 0.4287], ["Br", "4a", 0, 0.1937, 0.0587], ["Br", "4a", 0, 0.2127, 0.776], ["Br", "4a", 0, 0.4507, 0.388]], "relaxed_in": "r²SCAN+rVV10", "before_relaxation": {"source": "a calculated one from the Alexandria database", "space_group": "Cmc2_1", "cell": {"a": 4.355, "b": 19.196, "c": 14.367}, "sites": [["Ag", "4a", 0, 0.0557, 0], ["Ca", "4a", 0, 0.2893, 0.4103], ["In", "4a", 0, 0.3725, 0.117], ["In", "4a", 0, 0.403, 0.7713], ["Br", "4a", 0, 0.0062, 0.6634], ["Br", "4a", 0, 0.1385, 0.4344], ["Br", "4a", 0, 0.2003, 0.0474], ["Br", "4a", 0, 0.2211, 0.7743], ["Br", "4a", 0, 0.4424, 0.3872]]}}, "values": {"formation_energy_eV_per_atom": -1.176, "energy_above_hull_meV_per_atom": 64, "cohesive_energy_eV_per_atom": 3.19, "band_gap_eV": 2.24, "gap_is_direct": false, "least_direct_gap_eV": 2.34, "density_g_per_cm3": 4.68, "volume_Å3_per_atom": 30.63, "magnetic_order": "none", "dimensions_of_bonding": 3, "is_polar": true, "nearest_neighbours_Å": {"Ag–Br": 2.59, "Ca–Br": 2.89, "In–Br": 3.17}, "neighbours": {"Ag": "5 Br (4 at 2.59 to 2.94 and 1 at 3.50 Å) [distorted AgBr₅ trigonal bipyramid]", "Ca": "6 Br at 2.89 to 2.92 Å [CaBr₆ octahedron, angles 85 to 96°]", "In1": "7 Br at 3.17 to 3.48 Å [1 more Br at 4.03 Å]", "In2": "8 Br at 3.24 to 3.83 Å", "Br1": "1 Ag at 2.59 Å and 4 In (2 at 3.17 and 2 at 3.24 Å)", "Br2": "1 Ca at 2.89 Å, 4 In (2 at 3.27 and 2 at 3.36 Å) and 1 Ag at 3.50 Å", "Br3": "2 Ca at 2.92 Å, 1 Ag at 2.94 Å and 3 In (1 at 3.42 and 2 at 3.83 Å)", "Br4": "2 Ca at 2.90 Å (96° apart) and 3 In (1 at 3.37 and 2 at 3.48 Å)", "Br5": "2 Ag at 2.65 Å, 1 Ca at 2.91 Å and 1 In at 3.42 Å"}, "shortest_distances_of_other_pairs_Å": {"Ag–Ca": 3.9}, "lowest_mixture_of_other_formulas": [{"formula": "CaInBr3", "space_group": "Cmcm", "share_of_atoms": 0.556, "formation_energy_eV_per_atom": -1.678, "structure_is_from": "the Materials Project"}, {"formula": "InBr3", "space_group": "C2/m", "share_of_atoms": 0.252, "formation_energy_eV_per_atom": -1.007, "structure_is_from": "the Materials Project"}, {"formula": "Ag5In", "space_group": "C2/m", "share_of_atoms": 0.133, "formation_energy_eV_per_atom": -0.045, "structure_is_from": "Alexandria"}, {"formula": "In7Br9", "space_group": "Pa-3", "share_of_atoms": 0.059, "formation_energy_eV_per_atom": -0.812, "structure_is_from": "the Materials Project"}], "energy_above_that_mixture_meV_per_atom": 64}, "notes_on_the_results": {"notes": ["DFT reaches this structure both by itself and after a learned potential has taken the relaxation's first steps. No distortion of lower symmetry was looked for, except any that an order of spins or orbitals brings, so the crystal may be unstable against one.", "Through its 5 Br, Ag shares edges with 2 Ca and 6 In, and corners with 2 Ag (Ag–Br–Ag 108°), 1 Ca and 1 In. Through its 6 Br, Ca shares edges with 2 Ag, 2 Ca and 6 In, and corners with 1 Ag and 5 In. Through its 7 Br, In1 shares faces with 2 In, edges with 2 Ag, 3 Ca and 4 In, and corners with 1 Ag, 2 Ca and 4 In. Through its 8 Br, In2 shares faces with 2 In, edges with 4 Ag, 3 Ca and 4 In, and corners with 3 Ca and 4 In.", "The formation energy is relative to fcc Ag, fcc Ca, fcc In and solid Br₂.", "No moments survive from a start with parallel spins.", "The band gap is indirect, from Γ to a point near k = (0.48, 0.03, 0). The least direct gap lies at the zone-boundary point k = (0, 1, 0). Here k is in the reciprocal axes of the conventional cell."], "on_the_method": {"known_error": "On compounds with a large volume per atom in our tests, it missed measured formation enthalpies by 0.06 eV per atom and volumes by 1.7% on average. Its competing phases and elements may have used any of our builds. Put on one zero, their energies agreed within 0.13 meV per atom in nine of ten, but about one magnetic run in fifty ended in another state."}}, "run_times": {"relaxation_and_ground_state": ["The learned potential PET-MAD, first guess at the structure, which DFT may not use (18 atoms): 9 s on 4 vCPUs (AMD EPYC).", "r²SCAN+rVV10 single point, 2 runs (18 atoms, 20 k-points, spin-polarised): 37 to 53 s each on 4 vCPUs (Intel Xeon).", "r²SCAN+rVV10 relaxation, 2 runs (18 atoms): 20 s (80 k-points, 2 steps) and 52 s (20 k-points, 10 steps) on 16 vCPUs (Intel Xeon).", "r²SCAN+rVV10 relaxation (18 atoms, 10 k-points, 6 steps): 32 s on 4 vCPUs (Intel Xeon).", "r²SCAN+rVV10 single point with band energies, 4 runs (18 atoms, 20 k-points): from 8 s (bands at 14 k-points) to 35 s (bands at 54 k-points) on 16 vCPUs, summing to 84 s.", "Together these used 50 vCPU-minutes."]}}